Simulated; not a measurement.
{"formula": "YAl7N8", "space_group": "Cm", "property": "piezoelectric response", "method": {"name": "r²SCAN, from the Berry phases and stresses of strained cells, the Born charges and the vibrations at Γ, at 0 K", "program": "dft", "known_error": "In our tests of r²SCAN on three crystals like wurtzite, d₃₃ was 2 to 20% from the measured one, and a soft crystal's coefficients, or those whose electrons' and atoms' parts largely cancel, can be much further off."}, "notes": ["The coefficients are the independent ones of one domain, in Voigt's notation, with x along a and y in the plane of a and b. e is for a held strain, and d for a free crystal.", "The remaining notes are on the crystal's structure and ground state.", "The gap in r²SCAN is typically 20 to 30% too narrow, by our tests."], "structure": {"cell": {"a": 10.182, "b": 6.377, "c": 7.505, "beta": 132.21}, "sites": [["Y", "2a", 0, 0, 0], ["Al", "2a", 0.0957, 0, 0.6747], ["Al", "2a", 0.5066, 0, 0.017], ["Al", "2a", 0.5782, 0, 0.6701], ["Al", "4b", 0.2526, 0.2555, 0.5069], ["Al", "4b", 0.3453, 0.2474, 0.1841], ["N", "2a", 0.219, 0, 0.0078], ["N", "2a", 0.285, 0, 0.6752], ["N", "2a", 0.7011, 0, 0.0124], ["N", "2a", 0.7467, 0, 0.6391], ["N", "4b", 0.0348, 0.2706, 0.1953], ["N", "4b", 0.4445, 0.2547, 0.5126]], "relaxed_in": "r²SCAN", "starting_structure": "an ordered model of a disordered alloy, made by putting other elements into a structure from the Materials Project or the Crystallography Open Database and relaxing it with the learned potential PET-OMat"}, "values": {"largest_longitudinal_e_C_per_m2": 1.57, "largest_longitudinal_d_pC_per_N": 8.2, "largest_shear_d_pC_per_N": 11.5, "size_of_hydrostatic_d_pC_per_N": 1.1, "largest_longitudinal_g_mV_m_per_N": 76.4, "largest_thickness_coupling_k2_percent": 8.3, "largest_shear_thickness_coupling_k2_percent": 11.4, "largest_clamped_film_e31f_C_per_m2": 1.28, "largest_harvesting_figure_GPa": 16.6, "e_C_per_m2": {"e11": 1.57, "e12": -0.6, "e13": -0.58, "e15": 0.06, "e24": 0.3, "e26": -0.38, "e31": -0.05, "e32": 0.27, "e33": -0.12, "e35": -0.38}, "d_pC_per_N": {"d11": 8.2, "d12": -3.8, "d13": -3.4, "d15": 1.5, "d24": 3.9, "d26": -4.5, "d31": -0.5, "d32": 1.5, "d33": -0.7, "d35": -4.2}, "elastic_constants_GPa": {"C11": 300, "C12": 123, "C13": 125, "C22": 314, "C23": 126, "C33": 335, "C44": 89.0, "C55": 93.6, "C66": 93.7, "C15": -2.2, "C25": 13.2, "C35": 4.6, "C46": 10.8}}, "ground_state": {"method": "r²SCAN", "program": "dft", "energy_above_hull_meV_per_atom": 152, "magnetic_order": "none"}, "notes_on_the_results": {"notes": ["The longitudinal e is largest in size along a, at +1.57 C/m². Of that, −0.50 comes from the electrons with the atoms held, and +2.07 from the atoms' shifts.", "A plate's most nearly longitudinal thickness vibration has a coupling k² of up to 8.3%, with the plate's normal along a. Along it, the static permittivity with the cell held is 10.2, and the stiffness against stretching is 300 GPa. A shear thickness vibration's k² is up to 11.4%, with the normal along (x, y, z) = (−0.82, 0.44, 0.36). Its motion is along (x, y, z) = (0.53, 0.65, 0.55), with an e of 0.98 C/m² in size and a stiffness at zero field of 86.6 GPa. The static permittivity along that normal is 9.8.", "In a film that its substrate holds in the plane, the transverse coefficient e₃₁,f, which is the charge on its faces for a stretch in the plane, is up to 1.28 C/m² in size, with the film's normal along (x, y, z) = (−0.99, 0.00, 0.12). With that normal, e₃₁,f is +1.28 C/m² for a stretch along (x, y, z) = (0.00, 1.00, 0.00), against +1.14 for one across that. Of the +1.28, −0.52 comes from the electrons with the atoms held, and +1.80 from the atoms' shifts. The harvesting figure e₃₁,f²/ε is up to 16.6 GPa, with the normal along (x, y, z) = (−0.99, 0.00, 0.11), where the film's relative permittivity is 11.2.", "In size, the largest longitudinal d is 8.2 pC/N, along a. The largest voltage coefficient g of a plate with electrodes on its faces, which is d over the free crystal's permittivity, both along its normal, is 76.4 mV m/N, along (x, y, z) = (1.00, 0.00, 0.03). The largest shear coefficient of any cut is 11.5 pC/N in size, with the field along (x, y, z) = (−0.84, 0.46, 0.30), and the shear in a plane that contains the field. The hydrostatic coefficient, which is the polarisation that an equal pressure on all sides gives, is 1.1 pC/N in size."]}, "run_times": {"this_property": ["r²SCAN DFPT Γ-point phonons, permittivity and Born charges with their ground state (16 atoms, 45 k-points, 45-point k-mesh for the density and further k-points of its own for the field's response): 26 s on 16 vCPUs (AMD EPYC).", "r²SCAN single point with Berry-phase polarisation, 9 runs (16 atoms, 4×4×4 k-mesh): 16 to 22 s each on 4 vCPUs, summing to 2.9 min.", "Together these used 18 vCPU-minutes."]}}